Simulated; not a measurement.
{"series": "A free film of polar orthorhombic (Pca2₁) HfO2 with (111) faces, at its crystal's own lattice, with 4 × (O replaced by 2 F) on each face of the cell", "what_changes": "the thickness", "about": "These values are gathered from the members' own records, and the series may have further members that aren't given here. A pair of members is compared in the methods that have both. The methods disagree on it if two put it in opposite orders, each by more than any stated margin, and it's otherwise too close to tell if one is within that margin. Signs are counted likewise. A percentage is null where the mean size is within the margin. Agreement between methods doesn't show that they're right.", "quantities": [{"quantity": "the film's energy over the compound's usual crystal, against free HF and H2O at 0 K, in meV per cation", "methods_and_checks": ["Single points, in VASP unless another code is named, on r²SCAN+rVV10 structures that the learned potential PET-MAD searched, at 0 K with static nuclei. One-shot HSE06 is HSE06's energy and levels on r²SCAN+rVV10's orbitals, without self-consistency. It hasn't been checked against measurements. A search with twice the effort, from another seed, found a lower form, by over 0.02 J/m², in 3 of 34 films with an ending or moved ions that keep their phase. The largest gain was 0.09 J/m², or 8% of their mean surface energy. The records give the forms so found, but a film with no such start may have missed as much."], "members": [{"member": "2 layers", "note": "Its faces have over 11 μC/cm² of uncancelled charge. It was cut through a plane of cations, which left at least one face grooved or stepped, with its outer plane only partly filled. Its layers here are equal groups of cations in order of their heights as cut, and one may span two planes. It's so thin that our marks say little about its phase. It lies on another cut of the crystal than the one that breaks the fewest bonds, on which it ended higher or left its phase. Like films may lie on either cut, and a difference between them can be mainly due to that. The bare film that its change counts from lies on another cut of the crystal, so that change includes rearranging the film from one cut to the other. Its polar shift is only rough, and can be off by up to 40% of the crystal's. It's taken from its middle cations' bonded anions alone, as the film is too thin or too rearranged for their whole cages.", "r²SCAN+rVV10": -683.2, "r²SCAN": -796.4, "PBEsol": -636.7, "LDA": -714.9, "one-shot HSE06": -711.8, "HSE06": -715.4}, {"member": "3 layers", "note": "A film that we count as having left this phase is 0.04 J/m² lower in r²SCAN+rVV10. Its faces have over 11 μC/cm² of uncancelled charge. It may be partway to the tetragonal (P4₂/nmc) phase, whose crystal, turned and evenly strained, fits its middle better than its own does: the atoms are a root-mean-square 0.27 Å off, against 0.29. It was cut through a plane of cations, which left at least one face grooved or stepped, with its outer plane only partly filled. Its layers here are equal groups of cations in order of their heights as cut, and one may span two planes. It's so thin that our marks say little about its phase. It lies on another cut of the crystal than the one that breaks the fewest bonds, on which it ended higher or left its phase. Like films may lie on either cut, and a difference between them can be mainly due to that. The bare film that its change counts from lies on another cut of the crystal, so that change includes rearranging the film from one cut to the other.", "r²SCAN+rVV10": -418.0, "r²SCAN": -493.2, "PBEsol": -387.2, "LDA": -443.9, "one-shot HSE06": -434.0, "HSE06": -436.6}, {"member": "5 layers", "note": "Its faces have over 11 μC/cm² of uncancelled charge.", "r²SCAN+rVV10": -218.1, "r²SCAN": -253.9, "PBEsol": -184.4, "LDA": -231.5, "one-shot HSE06": -200.5}, {"member": "8 layers", "note": "Its faces have over 11 μC/cm² of uncancelled charge.", "r²SCAN+rVV10": -99.2, "r²SCAN": -117.1, "PBEsol": -73.8, "LDA": -105.8, "one-shot HSE06": -81.9}], "agreement": {"margin": 3.0, "all methods": {"on_each_member's_sign": {"agree": 4, "disagree": 0}, "on_each_pair's_order": {"agree": 6, "disagree": 0}}, "r²SCAN against r²SCAN+rVV10": {"on_each_member's_sign": {"agree": 4, "disagree": 0}, "on_each_pair's_order": {"agree": 6, "disagree": 0}, "mean_difference": -60.5, "mean_absolute_difference_as_percent_of_the_mean_size": 17.1, "mean_absolute_difference_in_changes_between_members_as_percent_of_their_mean_size": 16.7}, "PBEsol against r²SCAN+rVV10": {"on_each_member's_sign": {"agree": 4, "disagree": 0}, "on_each_pair's_order": {"agree": 6, "disagree": 0}, "mean_difference": 34.1, "mean_absolute_difference_as_percent_of_the_mean_size": 9.6, "mean_absolute_difference_in_changes_between_members_as_percent_of_their_mean_size": 3.4}, "LDA against r²SCAN+rVV10": {"on_each_member's_sign": {"agree": 4, "disagree": 0}, "on_each_pair's_order": {"agree": 6, "disagree": 0}, "mean_difference": -19.4, "mean_absolute_difference_as_percent_of_the_mean_size": 5.5, "mean_absolute_difference_in_changes_between_members_as_percent_of_their_mean_size": 4.5}, "one-shot HSE06 against r²SCAN+rVV10": {"on_each_member's_sign": {"agree": 4, "disagree": 0}, "on_each_pair's_order": {"agree": 6, "disagree": 0}, "mean_difference": -2.42, "mean_absolute_difference_as_percent_of_the_mean_size": 5.6, "mean_absolute_difference_in_changes_between_members_as_percent_of_their_mean_size": 8.8}, "HSE06 against r²SCAN+rVV10": {"on_each_member's_sign": {"agree": 2, "disagree": 0}, "on_each_pair's_order": {"agree": 1, "disagree": 0}, "mean_difference": -25.4, "mean_absolute_difference_as_percent_of_the_mean_size": 4.6, "mean_absolute_difference_in_changes_between_members_as_percent_of_their_mean_size": 5.1}}}, {"quantity": "the film's gap, in eV", "methods_and_checks": ["Single points, in VASP unless another code is named, on r²SCAN+rVV10 structures that the learned potential PET-MAD searched, at 0 K with static nuclei. One-shot HSE06 is HSE06's energy and levels on r²SCAN+rVV10's orbitals, without self-consistency. The crystals' ionisation energies in HSE06, one-shot or self-consistent, against 9 from photoemission on oxides and GaN: 7% off on average (our mark is 10%), and 3 are too large in size; the changes between them are 71% off (mark 50%), and 24 of 27 go the right way. This missed our marks. A search with twice the effort, from another seed, found a lower form, by over 0.02 J/m², in 3 of 34 films with an ending or moved ions that keep their phase. The largest gain was 0.09 J/m², or 8% of their mean surface energy. The records give the forms so found, but a film with no such start may have missed as much. One-shot gaps are wider than self-consistent ones by 10% in TiO2, 32% in CeO2, and within 5% of them in our other compounds that had both."], "members": [{"member": "2 layers", "note": "Its faces have over 11 μC/cm² of uncancelled charge. It was cut through a plane of cations, which left at least one face grooved or stepped, with its outer plane only partly filled. Its layers here are equal groups of cations in order of their heights as cut, and one may span two planes. It's so thin that our marks say little about its phase. It lies on another cut of the crystal than the one that breaks the fewest bonds, on which it ended higher or left its phase. Like films may lie on either cut, and a difference between them can be mainly due to that. The bare film that its change counts from lies on another cut of the crystal, so that change includes rearranging the film from one cut to the other. Its polar shift is only rough, and can be off by up to 40% of the crystal's. It's taken from its middle cations' bonded anions alone, as the film is too thin or too rearranged for their whole cages.", "r²SCAN+rVV10": 5.9, "one-shot HSE06": 7.22, "HSE06": 7.12}, {"member": "3 layers", "note": "A film that we count as having left this phase is 0.04 J/m² lower in r²SCAN+rVV10. Its faces have over 11 μC/cm² of uncancelled charge. It may be partway to the tetragonal (P4₂/nmc) phase, whose crystal, turned and evenly strained, fits its middle better than its own does: the atoms are a root-mean-square 0.27 Å off, against 0.29. It was cut through a plane of cations, which left at least one face grooved or stepped, with its outer plane only partly filled. Its layers here are equal groups of cations in order of their heights as cut, and one may span two planes. It's so thin that our marks say little about its phase. It lies on another cut of the crystal than the one that breaks the fewest bonds, on which it ended higher or left its phase. Like films may lie on either cut, and a difference between them can be mainly due to that. The bare film that its change counts from lies on another cut of the crystal, so that change includes rearranging the film from one cut to the other.", "r²SCAN+rVV10": 5.43, "one-shot HSE06": 6.7, "HSE06": 6.6}, {"member": "5 layers", "note": "Its faces have over 11 μC/cm² of uncancelled charge.", "r²SCAN+rVV10": 4.18, "one-shot HSE06": 5.47}, {"member": "8 layers", "note": "Its faces have over 11 μC/cm² of uncancelled charge.", "r²SCAN+rVV10": 2.77, "one-shot HSE06": 4.06}], "agreement": {"margin": 0.05, "all methods": {"on_each_member's_sign": {"agree": 4, "disagree": 0}, "on_each_pair's_order": {"agree": 6, "disagree": 0}}, "one-shot HSE06 against r²SCAN+rVV10": {"on_each_member's_sign": {"agree": 4, "disagree": 0}, "on_each_pair's_order": {"agree": 6, "disagree": 0}, "mean_difference": 1.29, "mean_absolute_difference_as_percent_of_the_mean_size": 28.3, "mean_absolute_difference_in_changes_between_members_as_percent_of_their_mean_size": 1.4}, "HSE06 against r²SCAN+rVV10": {"on_each_member's_sign": {"agree": 2, "disagree": 0}, "on_each_pair's_order": {"agree": 1, "disagree": 0}, "mean_difference": 1.19, "mean_absolute_difference_as_percent_of_the_mean_size": 21.1, "mean_absolute_difference_in_changes_between_members_as_percent_of_their_mean_size": 10.6}}}, {"quantity": "the energy of the change from the bare film, against free HF and H2O at 0 K, in eV for each (O replaced by 2 F)", "methods_and_checks": ["Single points, in VASP unless another code is named, on r²SCAN+rVV10 structures that the learned potential PET-MAD searched, at 0 K with static nuclei. One-shot HSE06 is HSE06's energy and levels on r²SCAN+rVV10's orbitals, without self-consistency. It hasn't been checked against measurements. A search with twice the effort, from another seed, found a lower form, by over 0.02 J/m², in 3 of 34 films with an ending or moved ions that keep their phase. The largest gain was 0.09 J/m², or 8% of their mean surface energy. The records give the forms so found, but a film with no such start may have missed as much."], "members": [{"member": "2 layers", "note": "Its faces have over 11 μC/cm² of uncancelled charge. It was cut through a plane of cations, which left at least one face grooved or stepped, with its outer plane only partly filled. Its layers here are equal groups of cations in order of their heights as cut, and one may span two planes. It's so thin that our marks say little about its phase. It lies on another cut of the crystal than the one that breaks the fewest bonds, on which it ended higher or left its phase. Like films may lie on either cut, and a difference between them can be mainly due to that. The bare film that its change counts from lies on another cut of the crystal, so that change includes rearranging the film from one cut to the other. Its polar shift is only rough, and can be off by up to 40% of the crystal's. It's taken from its middle cations' bonded anions alone, as the film is too thin or too rearranged for their whole cages.", "r²SCAN+rVV10": -1.852, "r²SCAN": -1.813, "PBEsol": -1.596, "LDA": -1.833, "one-shot HSE06": -1.645, "HSE06": -1.646}, {"member": "3 layers", "note": "A film that we count as having left this phase is 0.04 J/m² lower in r²SCAN+rVV10. Its faces have over 11 μC/cm² of uncancelled charge. It may be partway to the tetragonal (P4₂/nmc) phase, whose crystal, turned and evenly strained, fits its middle better than its own does: the atoms are a root-mean-square 0.27 Å off, against 0.29. It was cut through a plane of cations, which left at least one face grooved or stepped, with its outer plane only partly filled. Its layers here are equal groups of cations in order of their heights as cut, and one may span two planes. It's so thin that our marks say little about its phase. It lies on another cut of the crystal than the one that breaks the fewest bonds, on which it ended higher or left its phase. Like films may lie on either cut, and a difference between them can be mainly due to that. The bare film that its change counts from lies on another cut of the crystal, so that change includes rearranging the film from one cut to the other.", "r²SCAN+rVV10": -1.871, "r²SCAN": -1.833, "PBEsol": -1.614, "LDA": -1.852, "one-shot HSE06": -1.663, "HSE06": -1.664}, {"member": "5 layers", "note": "Its faces have over 11 μC/cm² of uncancelled charge.", "r²SCAN+rVV10": -1.893, "r²SCAN": -1.841, "PBEsol": -1.608, "LDA": -1.87, "one-shot HSE06": -1.632}, {"member": "8 layers", "note": "Its faces have over 11 μC/cm² of uncancelled charge.", "r²SCAN+rVV10": -1.894, "r²SCAN": -1.843, "PBEsol": -1.609, "LDA": -1.869, "one-shot HSE06": -1.634}], "agreement": {"margin": 0.03, "all methods": {"on_each_member's_sign": {"agree": 4, "disagree": 0}, "on_each_pair's_order": {"agree": 0, "disagree": 0, "too_close_to_tell": 6}}, "r²SCAN against r²SCAN+rVV10": {"on_each_member's_sign": {"agree": 4, "disagree": 0}, "on_each_pair's_order": {"agree": 0, "disagree": 0, "too_close_to_tell": 6}, "mean_difference": 0.045, "mean_absolute_difference_as_percent_of_the_mean_size": 2.4, "mean_absolute_difference_in_changes_between_members_as_percent_of_their_mean_size": null}, "PBEsol against r²SCAN+rVV10": {"on_each_member's_sign": {"agree": 4, "disagree": 0}, "on_each_pair's_order": {"agree": 0, "disagree": 0, "too_close_to_tell": 6}, "mean_difference": 0.271, "mean_absolute_difference_as_percent_of_the_mean_size": 14.4, "mean_absolute_difference_in_changes_between_members_as_percent_of_their_mean_size": null}, "LDA against r²SCAN+rVV10": {"on_each_member's_sign": {"agree": 4, "disagree": 0}, "on_each_pair's_order": {"agree": 2, "disagree": 0, "too_close_to_tell": 4}, "mean_difference": 0.0215, "mean_absolute_difference_as_percent_of_the_mean_size": 1.1, "mean_absolute_difference_in_changes_between_members_as_percent_of_their_mean_size": null}, "one-shot HSE06 against r²SCAN+rVV10": {"on_each_member's_sign": {"agree": 4, "disagree": 0}, "on_each_pair's_order": {"agree": 0, "disagree": 0, "too_close_to_tell": 6}, "mean_difference": 0.234, "mean_absolute_difference_as_percent_of_the_mean_size": 12.5, "mean_absolute_difference_in_changes_between_members_as_percent_of_their_mean_size": null}, "HSE06 against r²SCAN+rVV10": {"on_each_member's_sign": {"agree": 2, "disagree": 0}, "on_each_pair's_order": {"agree": 0, "disagree": 0, "too_close_to_tell": 1}, "mean_difference": 0.207, "mean_absolute_difference_as_percent_of_the_mean_size": 11.1, "mean_absolute_difference_in_changes_between_members_as_percent_of_their_mean_size": null}}}, {"quantity": "the vacuum's level beside the polarisation's negative face, over that beside its positive one, in eV", "methods_and_checks": ["Single points, in VASP unless another code is named, on r²SCAN+rVV10 structures that the learned potential PET-MAD searched, at 0 K with static nuclei. One-shot HSE06 is HSE06's energy and levels on r²SCAN+rVV10's orbitals, without self-consistency. It hasn't been checked against measurements. A search with twice the effort, from another seed, found a lower form, by over 0.02 J/m², in 3 of 34 films with an ending or moved ions that keep their phase. The largest gain was 0.09 J/m², or 8% of their mean surface energy. The records give the forms so found, but a film with no such start may have missed as much."], "members": [{"member": "2 layers", "note": "Its faces have over 11 μC/cm² of uncancelled charge. It was cut through a plane of cations, which left at least one face grooved or stepped, with its outer plane only partly filled. Its layers here are equal groups of cations in order of their heights as cut, and one may span two planes. It's so thin that our marks say little about its phase. It lies on another cut of the crystal than the one that breaks the fewest bonds, on which it ended higher or left its phase. Like films may lie on either cut, and a difference between them can be mainly due to that. The bare film that its change counts from lies on another cut of the crystal, so that change includes rearranging the film from one cut to the other. Its polar shift is only rough, and can be off by up to 40% of the crystal's. It's taken from its middle cations' bonded anions alone, as the film is too thin or too rearranged for their whole cages.", "r²SCAN+rVV10": 0.26, "r²SCAN": 0.27, "PBEsol": 0.24, "LDA": 0.24}, {"member": "3 layers", "note": "A film that we count as having left this phase is 0.04 J/m² lower in r²SCAN+rVV10. Its faces have over 11 μC/cm² of uncancelled charge. It may be partway to the tetragonal (P4₂/nmc) phase, whose crystal, turned and evenly strained, fits its middle better than its own does: the atoms are a root-mean-square 0.27 Å off, against 0.29. It was cut through a plane of cations, which left at least one face grooved or stepped, with its outer plane only partly filled. Its layers here are equal groups of cations in order of their heights as cut, and one may span two planes. It's so thin that our marks say little about its phase. It lies on another cut of the crystal than the one that breaks the fewest bonds, on which it ended higher or left its phase. Like films may lie on either cut, and a difference between them can be mainly due to that. The bare film that its change counts from lies on another cut of the crystal, so that change includes rearranging the film from one cut to the other.", "r²SCAN+rVV10": 0.43, "r²SCAN": 0.43, "PBEsol": 0.39, "LDA": 0.39}, {"member": "5 layers", "note": "Its faces have over 11 μC/cm² of uncancelled charge.", "r²SCAN+rVV10": 0.51, "r²SCAN": 0.51, "PBEsol": 0.46, "LDA": 0.45}, {"member": "8 layers", "note": "Its faces have over 11 μC/cm² of uncancelled charge.", "r²SCAN+rVV10": 1.93, "r²SCAN": 1.93, "PBEsol": 1.75, "LDA": 1.73}], "agreement": {"margin": 0.05, "all methods": {"on_each_member's_sign": {"agree": 4, "disagree": 0}, "on_each_pair's_order": {"agree": 6, "disagree": 0}}, "r²SCAN against r²SCAN+rVV10": {"on_each_member's_sign": {"agree": 4, "disagree": 0}, "on_each_pair's_order": {"agree": 6, "disagree": 0}, "mean_difference": 0.0025, "mean_absolute_difference_as_percent_of_the_mean_size": 0.3, "mean_absolute_difference_in_changes_between_members_as_percent_of_their_mean_size": 0.6}, "PBEsol against r²SCAN+rVV10": {"on_each_member's_sign": {"agree": 4, "disagree": 0}, "on_each_pair's_order": {"agree": 6, "disagree": 0}, "mean_difference": -0.0725, "mean_absolute_difference_as_percent_of_the_mean_size": 9.3, "mean_absolute_difference_in_changes_between_members_as_percent_of_their_mean_size": 9.6}, "LDA against r²SCAN+rVV10": {"on_each_member's_sign": {"agree": 4, "disagree": 0}, "on_each_pair's_order": {"agree": 6, "disagree": 0}, "mean_difference": -0.08, "mean_absolute_difference_as_percent_of_the_mean_size": 10.2, "mean_absolute_difference_in_changes_between_members_as_percent_of_their_mean_size": 11.0}}}, {"quantity": "the polar shift in the film's middle, as a percentage of the crystal's", "methods_and_checks": ["Single points, in VASP unless another code is named, on r²SCAN+rVV10 structures that the learned potential PET-MAD searched, at 0 K with static nuclei. One-shot HSE06 is HSE06's energy and levels on r²SCAN+rVV10's orbitals, without self-consistency. It hasn't been checked against measurements. A search with twice the effort, from another seed, found a lower form, by over 0.02 J/m², in 3 of 34 films with an ending or moved ions that keep their phase. The largest gain was 0.09 J/m², or 8% of their mean surface energy. The records give the forms so found, but a film with no such start may have missed as much."], "members": [{"member": "2 layers", "note": "Its faces have over 11 μC/cm² of uncancelled charge. It was cut through a plane of cations, which left at least one face grooved or stepped, with its outer plane only partly filled. Its layers here are equal groups of cations in order of their heights as cut, and one may span two planes. It's so thin that our marks say little about its phase. It lies on another cut of the crystal than the one that breaks the fewest bonds, on which it ended higher or left its phase. Like films may lie on either cut, and a difference between them can be mainly due to that. The bare film that its change counts from lies on another cut of the crystal, so that change includes rearranging the film from one cut to the other. Its polar shift is only rough, and can be off by up to 40% of the crystal's. It's taken from its middle cations' bonded anions alone, as the film is too thin or too rearranged for their whole cages."}, {"member": "3 layers", "note": "A film that we count as having left this phase is 0.04 J/m² lower in r²SCAN+rVV10. Its faces have over 11 μC/cm² of uncancelled charge. It may be partway to the tetragonal (P4₂/nmc) phase, whose crystal, turned and evenly strained, fits its middle better than its own does: the atoms are a root-mean-square 0.27 Å off, against 0.29. It was cut through a plane of cations, which left at least one face grooved or stepped, with its outer plane only partly filled. Its layers here are equal groups of cations in order of their heights as cut, and one may span two planes. It's so thin that our marks say little about its phase. It lies on another cut of the crystal than the one that breaks the fewest bonds, on which it ended higher or left its phase. Like films may lie on either cut, and a difference between them can be mainly due to that. The bare film that its change counts from lies on another cut of the crystal, so that change includes rearranging the film from one cut to the other.", "r²SCAN+rVV10": 48.0}, {"member": "5 layers", "note": "Its faces have over 11 μC/cm² of uncancelled charge.", "r²SCAN+rVV10": 79.0}, {"member": "8 layers", "note": "Its faces have over 11 μC/cm² of uncancelled charge.", "r²SCAN+rVV10": 76.0}]}]}